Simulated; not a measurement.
{"formula": "SrSnBr4", "space_group": "P2/m", "property": "spin–orbit splittings at the band edges", "method": {"name": "r²SCAN with spin–orbit coupling", "program": "dft", "known_error": "In our tests on 11 semiconductors with no atom heavier than tellurium, r²SCAN's split-off energies were typically 5% under the measured ones (in Carrier and Wei, arXiv:cond-mat/0403409), while its gaps are usually too narrow, and its spin splittings have had only one test against measurement (Sakano et al., arXiv:1205.3005)."}, "notes": ["The bands, and so the gap, were made self-consistent with spin–orbit coupling, with no atom moved.", "The crystal has an inversion, which with time reversal keeps every level twofold, so no band's spins are split.", "Coordinates of k are in the reciprocal axes of the conventional cell.", "The remaining notes are on the crystal's structure and ground state.", "The gap of a halide in r²SCAN+rVV10 is typically 25 to 35% too narrow, by our tests."], "structure": {"cell": {"a": 6.201, "b": 4.425, "c": 7.695, "beta": 90.26}, "sites": [["Sr", "1a", 0, 0, 0], ["Sn", "1f", 0, 0.5, 0.5], ["Br", "2m", 0.2574, 0, 0.3378], ["Br", "2n", 0.2592, 0.5, 0.8287]], "relaxed_in": "r²SCAN+rVV10", "starting_structure": "a calculated one from the Alexandria database"}, "values": {"r²SCAN_gap_without_the_coupling_eV": 2.86, "r²SCAN_gap_with_the_coupling_eV": 2.8, "valence_top_at": "zone-boundary point k = (0.5, 0.5, 0)", "conduction_bottom_at": "near k = (0.17, 0, 0)", "valence_spin_splitting_meV": 0, "valence_spin_splitting_coefficient_α_eV_Å": 0, "conduction_spin_splitting_meV": 0, "conduction_spin_splitting_coefficient_α_eV_Å": 0}, "ground_state": {"method": "r²SCAN+rVV10", "program": "dft", "energy_above_hull_meV_per_atom": 56, "magnetic_order": "none"}, "notes_on_the_results": {"notes": ["Without the coupling, neither edge is a threefold level that lies clear of the other bands, so no split-off energy is given."]}, "run_times": {"this_property": ["r²SCAN single point, 2 runs (6 atoms): 6 s (48 k-points) and 11 s (180 k-points) on 4 vCPUs (Intel Xeon).", "r²SCAN single point with band energies, 2 runs (6 atoms, 48 k-points): 7 s (bands at 36 k-points) and 8 s (bands at 96 k-points) on 4 vCPUs (Intel Xeon).", "r²SCAN+SOC single point with band energies (6 atoms, 48 k-points, with a search for the band edges over many further k-points): 8 s on 16 vCPUs (Intel Xeon).", "Together these used 4.3 vCPU-minutes."]}}